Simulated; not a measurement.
{"formula": "Na3In3RuO8", "space_group": "R-3m", "property": "relaxed structure and formation energy", "method": {"name": "r²SCAN", "program": "dft", "known_error": "On oxides and halides in our tests, it missed measured formation enthalpies by 0.07 eV per atom and volumes by 1% on average. Its competing phases and elements may have used any of our builds. Put on one zero, their energies agreed within 0.13 meV per atom in nine of ten, but about one magnetic run in fifty ended in another state."}, "notes": ["A learned potential took the relaxation's first steps, and DFT finished it. No distortion of lower symmetry was looked for, except any that an order of spins or orbitals brings, so the crystal may be unstable against one.", "The hull is built from a list of measured and predicted phases of these elements, in the same method. Most of those were relaxed by a learned potential and then loosely by DFT, which in a few left the potential's cell as it was.", "In our tests the cohesive energies of 22 transition metals missed by 0.4 eV per atom on average, and a compound carries its elements' errors in proportion.", "A label such as O1 counts that element's sites, in the structure's order.", "The formation energy is relative to bcc Na, tetragonal In, hcp Ru and O₂ molecules.", "Our list of phases has no other structure of this formula, so none was compared.", "Its gap is called direct or indirect in the zone of the magnetic cell, which is twice as large as the crystal's primitive cell and folds its bands.", "The calculation leaves out spin–orbit coupling, which is strong on Ru, and can change or remove the moments, and with them the order and any gap.", "r²SCAN can choose the wrong magnetic order, or give one to a crystal that really has none."], "caution": "Some of these results are doubtful; see the notes after them.", "values": {"formation_energy_eV_per_atom": -1.709, "energy_above_hull_meV_per_atom": 34, "cohesive_energy_eV_per_atom": 4.34, "band_gap_eV": 0.48, "gap_is_direct": false, "least_direct_gap_eV": 0.49, "density_g_per_cm3": 5.51, "volume_Å3_per_atom": 12.91, "magnetic_order": "antiferromagnetic", "kind_of_order_is_decided_in_this_method": true, "net_moment_μB_per_formula_unit": 0.0, "dimensions_of_bonding": 3, "is_polar": false, "nearest_neighbours_Å": {"Ru–O": 2.03, "In–O": 2.18, "Na–O": 2.42}, "neighbours": {"Na": "6 O (4 at 2.42 and 2 at 2.43 Å) [NaO₆ octahedron, angles 76 to 104°]", "In": "6 O (2 at 2.18 and 4 at 2.21 Å) [InO₆ octahedron, angles 77 to 103°]", "Ru": "6 O at 2.03 Å [RuO₆ octahedron, angles 86 to 94°]", "O1": "3 In at 2.18 Å and 3 Na at 2.43 Å", "O2": "1 Ru at 2.03 Å, 2 In at 2.21 Å and 2 Na at 2.42 Å"}, "shortest_distances_of_other_pairs_Å": {"Na–Na": 3.21, "In–In": 3.21, "In–Ru": 3.21, "Na–In": 3.29, "Na–Ru": 3.29}, "lowest_mixture_of_other_formulas": [{"formula": "NaInO2", "space_group": "R-3m", "share_of_atoms": 0.8, "formation_energy_eV_per_atom": -1.88, "structure_is_from": "the Materials Project"}, {"formula": "RuO2", "space_group": "P4_2/mnm", "share_of_atoms": 0.2, "formation_energy_eV_per_atom": -1.193, "structure_is_from": "the Materials Project"}], "energy_above_that_mixture_meV_per_atom": 34}, "structure": {"cell": {"a": 6.415, "c": 16.302}, "sites": [["Na", "9d", 0.5, 0, 0.5], ["In", "9e", 0.5, 0, 0], ["Ru", "3a", 0, 0, 0], ["O", "6c", 0, 0, 0.2628], ["O", "18h", 0.1542, 0.8458, 0.0664]], "relaxed_in": "r²SCAN", "before_relaxation": {"source": "a calculated one from the Alexandria database", "space_group": "R-3m", "cell": {"a": 6.506, "c": 16.605}, "sites": [["Na", "9d", 0.5, 0, 0.5], ["In", "9e", 0.5, 0, 0], ["Ru", "3a", 0, 0, 0], ["O", "6c", 0, 0, 0.2626], ["O", "18h", 0.1532, 0.8468, 0.0659]]}}, "notes_on_the_results": {"notes": ["Through its 6 O, Na shares edges with 4 Na, 4 In and 2 Ru, and corners with 6 In. Through its 6 O, In shares edges with 4 Na, 4 In and 2 Ru, and corners with 6 Na. Through its 6 O, Ru shares edges with 6 Na and 6 In.", "In its magnetic order, a distortion strains the crystal by up to 0.6% and shifts atoms by up to 0.05 Å, which is averaged out in the structure that is given. Before that averaging, Ru has 6 O (2 at 1.98 and 4 at 2.05 Å).", "Without a U, the gap in r²SCAN of a compound with moments on an open d shell can be several times too narrow."]}, "run_times": {"relaxation_and_ground_state": ["The learned potential PET-MAD, first guess at the structure, which DFT may not use (15 atoms): 11 s on 4 vCPUs (AMD EPYC).", "r²SCAN single point, 6 runs (15 atoms): from 11 s (4×4×4 k-mesh, spin-polarised) to 27 s (150 k-points, spin-polarised, light settings) on 4 vCPUs (Intel Xeon), summing to 2.0 min.", "r²SCAN single point, 9 runs (spin-polarised): from 8 s (15 atoms, 98 k-points, light settings) to 78 s (30 atoms, 96 k-points) on 16 vCPUs, summing to 3.8 min.", "r²SCAN relaxation, 4 runs (spin-polarised): from 19 s (15 atoms, 6×6×6 k-mesh, 5 steps) to 51 s (30 atoms, 60 k-points, 10 steps) on 16 vCPUs (Intel Xeon), summing to 2.5 min.", "r²SCAN single point with band energies, 2 runs (30 atoms, 96 k-points, spin-polarised): 42 s (bands at 43 k-points) and 1.9 min (bands at 125 k-points) on 16 vCPUs (Intel Xeon).", "Together these used 2.5 vCPU-hours."]}}